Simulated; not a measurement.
{"formula": "PtCuZn2", "space_group": "Pmmn", "property": "Bader charges", "method": {"name": "r²SCAN, with Bader's analysis of the density", "program": "our DFT code", "known_error": "In our tests on over 100 crystals, our DFT code's and VASP's mean charges of an element differed by 0.01 e in the median, and by about 0.3 e at most, in perchlorates, where our DFT code's match a calculation with all the electrons."}, "notes": ["A Bader charge is not an oxidation state: in a salt it's usually smaller, and in an alloy it also counts how the atoms share the space.", "Our own script averages the atoms' charges, and gives any maximum of the density on a bond between two like atoms of a non-metal or metalloid to those atoms.", "Electrons between the atoms, as in an electride, count as an atom's unless the density has a maximum there.", "The values leave out spin–orbit coupling."], "values": {"mean_charges_e": {"Pt": -1.03, "Cu": 0.13, "Zn": 0.45}, "mean_basin_volumes_Å3": {"Pt": 19.6, "Cu": 11.7, "Zn": 11.2}}, "structure": {"origin_choice": 2, "cell": {"a": 4.358, "b": 5.419, "c": 4.548}, "sites": [["Pt", "2a", 0.25, 0.25, 0.1899], ["Cu", "2b", 0.25, 0.75, 0.1774], ["Zn", "4e", 0.25, 0.0015, 0.6877]], "relaxed_in": "r²SCAN", "starting_structure": "a calculated one from the Open Quantum Materials Database"}, "ground_state": {"method": "r²SCAN", "program": "our DFT code", "energy_above_hull_meV_per_atom": 0, "magnetic_order": "none"}, "run_times": {"this_property": ["Our DFT code, r²SCAN single point with Bader charges (8 atoms, 864 k-points): 40 s on 4 vCPUs (AMD EPYC)."]}}